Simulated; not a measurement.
{"formula": "SrMgZn11", "space_group": "C2/m", "property": "electric field gradients and quadrupole couplings", "method": {"name": "r²SCAN", "program": "dft", "known_error": "In our tests on 74 crystals, 83 quadrupole couplings of various elements lay typically 10% from the measured ones, and within 25% four times in five, though small ones can be far off."}, "notes": ["The gradients are for atoms at rest. Vzz is the tensor's principal value of largest size. A coupling is the size of eQVzz/h, for the isotope's tabulated quadrupole moment Q (Stone, IAEA, INDC(NDS)-0833, 2021). A site's number counts its element's sites in the structure's order."], "caution": "Some of these results are doubtful; see the notes after them.", "values": {"sites": {"Sr": {"Vzz_1e21_V_per_m2": 2.09, "asymmetry": 0.05, "isotope": "87Sr", "quadrupole_coupling_size_MHz": 15.4, "highest_NQR_line_MHz": 2.57}, "Mg": {"Vzz_1e21_V_per_m2": -0.54, "asymmetry": 0.01, "isotope": "25Mg", "quadrupole_coupling_size_MHz": 2.58, "highest_NQR_line_MHz": 0.774}, "Zn1": {"Vzz_1e21_V_per_m2": -1.08, "asymmetry": 0.46, "Vzz_axis": "at 90° to its shortest bond (to Mg)", "isotope": "67Zn", "quadrupole_coupling_size_MHz": 3.19, "highest_NQR_line_MHz": 0.922}, "Zn2": {"Vzz_1e21_V_per_m2": -1.29, "asymmetry": 0.79, "Vzz_axis": "at 19° to its shortest bond (to Zn)", "isotope": "67Zn", "quadrupole_coupling_size_MHz": 3.81, "highest_NQR_line_MHz": 1.04}, "Zn3": {"Vzz_1e21_V_per_m2": 1.49, "asymmetry": 0.56, "Vzz_axis": "at 88° to its shortest bond (to Zn)", "isotope": "67Zn", "quadrupole_coupling_size_MHz": 4.39, "highest_NQR_line_MHz": 1.25}, "Zn4": {"Vzz_1e21_V_per_m2": -3.03, "asymmetry": 0.95, "Vzz_axis": "towards a neighbouring Zn", "isotope": "67Zn", "quadrupole_coupling_size_MHz": 8.93, "highest_NQR_line_MHz": 2.38}}}, "structure": {"cell": {"a": 5.231, "b": 12.802, "c": 6.884, "beta": 111.62}, "sites": [["Sr", "2a", 0, 0, 0], ["Mg", "2c", 0, 0, 0.5], ["Zn", "2d", 0, 0.5, 0.5], ["Zn", "4e", 0.25, 0.25, 0], ["Zn", "8j", 0.1046, 0.3828, 0.2256], ["Zn", "8j", 0.1825, 0.1805, 0.3544]], "relaxed_in": "r²SCAN", "starting_structure": "a calculated one from the Alexandria database"}, "ground_state": {"method": "r²SCAN", "program": "dft", "energy_above_hull_meV_per_atom": 99, "magnetic_order": "none"}, "notes_on_the_results": {"notes": ["At Zn1, a coarser mesh of k-points changes the gradient by 9%.", "At Zn2, a coarser mesh of k-points changes the gradient by 9%.", "At Zn3, a coarser mesh of k-points changes the gradient by 5%.", "At Sr and Mg, a coarser mesh of k-points may change the gradient by up to a quarter, or by 0.04 × 10²¹ V/m² where it is small.", "Where the asymmetry is near 1, Vzz's sign and axis say little."]}, "run_times": {"this_property": ["r²SCAN single point with electric field gradients, 2 runs (13 atoms): 15 s (450 k-points) and 27 s (900 k-points) on 16 vCPUs (AMD EPYC)."]}}